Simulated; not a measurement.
{"film": "amorphous In–Ga–Zn oxide (In:Ga:Zn = 1:3:2)", "defect": "one added H", "method": "Plane-wave PAW DFT in VASP 6.6.1, with the potentials In_d, Ga_d_GW, Zn, O and H, at 450 eV, in a periodic amorphous cell of about 72 metal atoms, made self-consistent at the one k-point (¼, ¼, ¼). Each run begins with a rough one in PBEsol, which in a charged cell gives a BRMIX warning, as it starts from neutral atoms. Every run is a single point at a structure that r²SCAN relaxed in our DFT code, in a cell that a learned potential had quenched. A defect's structure is a minimum from a search about one site. It needn't be the lowest there, nor its charge the stable one. The cell has one defect for about 100 O, and a uniform background cancels any charge. Its O are matched to the perfect film's by the least movement, which also names any vacant site, and a distance from the defect is from the nearest of that site and its H. r²SCAN and LAK are meta-GGAs, and HSE06 is a screened hybrid. A shift is a core electron's binding energy, as XPS sees it, less its element's mean in the perfect cell. An initial-state shift has no hole, and is that of the depth of r²SCAN's 1s level, for the metals too. A shift with the hole comes from the cost in total energy of taking an electron from one atom's O 1s, In 3d, Ga 2p or Zn 2p shell and out of the cell, while the valence electrons relax, without spin, and the atoms and the other core electrons are held. That cost less the 1s level's depth is set against its mean over eight O, or two atoms of that metal, drawn at random from the perfect cell, and the difference is added to the initial-state shift. A defect's cell is aligned with the perfect one on the levels of the half of the atoms that lie furthest from the defect. The atoms described are any hydroxyl's O, the nearest metal to any H on metal and, where electrons are trapped, the nearby metal or pair of metals whose spheres gain most s electrons in r²SCAN. Beside an H, those must also match the metals that hold the electrons in our DFT code. If that leaves no O or no metal, the most changed one is added, which is that within 4 Å whose 1s level the defect moves most, up or down. In, Ga and Zn count as bonded to O within 2.65, 2.35 and 2.5 Å, and to H within 2.45, 2.2 and 2.25, and H to O within 1.3.", "film's_making": "The film is modelled by 8 cubic, periodic and stoichiometric cells of 168 atoms, with no surface and no hydrogen of their own. A learned potential cooled each from a melt, at 10 K/ps from 1,900 to 700 K, at no pressure. r²SCAN relaxed the cells to zero pressure, though a cube keeps a shear stress of about 1 GPa, and aged them: it put a vacancy (neutral, and +2) or a proton at each O, or a hydride beside each metal atom, relaxed, undid that and relaxed again, and kept any form that was over 0.04 eV lower with no O–O or metal–metal bond. A wider search can still find lower ones. A sputtered or ALD film isn't made so, and its structure may differ.", "known_errors": "An initial-state shift can have the wrong sign beside a defect: in our first 450 or so defects, r²SCAN's hole added 0.4 to 1.0 eV at a hydroxyl, and took 0.3 to 1.0 eV from a metal with trapped electrons, 0.2 ± 0.1 from a hydride's metal and 0.1 ± 0.2 from an O beside a vacancy. Beside a charged defect that was alone, with no free carriers, the shifts would be roughly 0.2 eV higher for each positive charge and lower for each negative one, which can be 100% of them, and that isn't added. The few drawn atoms leave the zero of the shifts with a hole unsure by about 0.04 eV, or 8% of a shift of 0.5 eV. In five defects' cells, a cutoff of 600 eV or four k-points moved r²SCAN's shifts by at most 0.01 eV, or 2% of their mean size. Between gases, such shifts were within about 5% of those of PySCF with all electrons, though each metal had only two or three gases. No larger cell was tried, and no second code has repeated a film.", "lab_check": "Against hydroxyls' measured O 1s shifts in eight crystalline hydroxides and oxyhydroxides, r²SCAN's were 14% (0.16 eV) off on average, mostly too small, which passes our bar of 25%. LAK's and HSE06's were 12% off. In amorphous InGaZnO₄, ZnGa₂O₄ and ZnAl₂O₄, seven separations of O 1s from a metal's line, less the same in that metal's own oxide, were 92% (0.23 eV) off in r²SCAN, which misses that bar, though the sources themselves scatter by 0.1 to 0.3 eV. The shifts of metal–metal bonds in GaSe and InSe had the right sign and were 33% too small, but are too few for a test. No shift at a vacancy or a hydride was checked.", "series": "XPS shifts: added H atoms in amorphous In–Ga–Zn oxide (In:Ga:Zn = 1:3:2)", "cell": {"name": "cell 6, site 142", "atoms_with_no_defect": "In12 Ga36 Zn24 O96", "side_Å": 12.77, "film's_density_g/cm³": 5.48}, "charge": "+1", "hydrogen_is": "a hydroxyl", "atoms_within_4_Å_of_the_defect_or_described_below,_by_their_numbers_in_this_cell,_xyz_in_Å": "H 168: 0.00 0.00 0.00; O 87: 0.96 -0.27 -0.11; O 121: -1.64 0.26 0.23; Zn 54: 0.57 -1.70 -1.39; Ga 27: 1.57 -0.22 1.67; O 140: 0.00 -0.31 2.62; Zn 49: -1.73 2.14 -0.39; O 104: 1.26 1.86 1.65; O 142: -0.03 2.56 -1.23; Ga 29: -1.93 -0.20 2.12; O 81: -1.19 -1.47 -2.18; Ga 30: 1.37 2.64 -0.02; Ga 28: -2.97 -0.53 -0.86; Zn 56: -0.45 2.28 2.59; O 112: 1.94 -1.08 -2.77; O 113: 1.70 -2.17 2.29; O 88: 0.71 -3.46 -0.63; O 153: 2.93 2.24 -0.89; Ga 45: -0.05 -2.13 3.20; Ga 13: -1.60 -0.25 -3.52; O 133: -1.89 -2.02 2.71; O 98: 3.41 0.05 1.87; O 126: -3.33 -2.10 0.07; Zn 71: 3.41 -1.23 -1.56; O 119: -3.02 0.34 -2.53; Ga 32: 0.24 2.50 -3.06; O 154: -1.39 3.54 1.21", "about_this_form": ["The film doesn't go back once this defect is undone, so its changes include a lasting rearrangement."], "atoms": [{"line": "O 1s of atom 87", "is": "a hydroxyl's O", "neighbours_(and_how_many_O_each_metal_has)": "Ga at 1.88 Å (5 O), Zn at 1.96 Å (4 O); H at 1.002 Å", "from_the_defect_Å": 1.0, "in_the_perfect_film": "Ga at 1.89 Å (5 O), Ga at 1.90 Å (4 O), Zn at 1.95 Å (4 O), Zn at 2.32 Å (5 O)", "moved_from_there_Å": 0.59, "initial-state_shift_in_r²SCAN_eV": 0.49, "of_which_the_change_from_the_perfect_film_eV": 0.03, "shift_with_the_hole_eV": {"r²SCAN": 1.1, "LAK": 1.22, "HSE06": 1.11}}, {"line": "Zn 2p of atom 71", "is": "the most changed metal within 4 Å", "neighbours": "O at 1.90, 1.95, 2.00 and 2.03 Å; nearest metal Zn at 2.88 Å", "from_the_defect_Å": 3.94, "in_the_perfect_film": "O at 1.95, 1.98, 2.03, 2.09 and 2.32 Å; nearest metal Zn at 2.82 Å", "moved_from_there_Å": 0.22, "initial-state_shift_in_r²SCAN_eV": 0.37, "of_which_the_change_from_the_perfect_film_eV": 0.33, "shift_with_the_hole_eV": {"r²SCAN": 0.31, "LAK": 0.3, "HSE06": 0.3}}], "other_atoms_within_4_Å": {"columns": "the atom (and its neighbours), its distance from the defect in Å, its initial-state shift in r²SCAN, and the change in that from the perfect film, in eV", "rows": ["O 121 (Ga2Zn) 1.67 0.09 0.34", "Zn 54 (4 O) 2.27 0.05 -0.14", "Ga 27 (5 O) 2.30 0.06 -0.01", "O 140 (Ga3) 2.64 -0.51 -0.01", "Zn 49 (4 O) 2.78 0.36 0.10", "O 104 (Ga2Zn2) 2.78 0.46 0.20", "O 142 (Ga2Zn) 2.84 0.89 0.04", "Ga 29 (5 O) 2.88 -0.34 0.15", "O 81 (GaZn2) 2.89 0.32 0.03", "Ga 30 (4 O) 2.98 0.54 0.14", "Ga 28 (4 O) 3.13 0.22 0.15", "Zn 56 (4 O) 3.48 0.20 0.11", "O 112 (GaZn3) 3.55 0.58 0.28", "O 113 (InGa2Zn) 3.58 0.09 -0.06", "O 88 (InGaZn) 3.59 -0.14 -0.06", "O 153 (InGa2) 3.80 0.67 0.15", "Ga 45 (5 O) 3.84 -0.24 -0.02", "Ga 13 (4 O) 3.87 0.22 0.00", "O 133 (Ga3) 3.88 -0.13 0.05", "O 98 (In2GaZn) 3.88 0.26 0.10", "O 126 (Ga3) 3.94 0.26 0.10", "O 119 (Ga2Zn) 3.95 0.05 0.03", "Ga 32 (4 O) 3.96 0.06 0.12", "O 154 (Ga2Zn2) 3.99 0.73 0.10"]}, "initial-state_shifts_in_r²SCAN_of_the_cell's_95_O_other_than_a_hydroxyl's": {"mean_change_from_the_perfect_film_of_the_14_within_4_Å_eV": 0.09, "greatest_eV": {"here": 0.89, "at_the_same_sites_in_the_perfect_film": 0.85}, "number_over_+0.8_eV": {"here": 1, "at_the_same_sites_in_the_perfect_film": 1}}, "rough_addition_to_the_shifts_beside_the_defect_if_it_were_alone,_with_no_background_or_free_carriers,_as_a_point_charge_in_the_film's_calculated_static_permittivity_eV": 0.23, "mean_seconds_for_one_hole_on_16_vCPUs,_with_the_last_two_starting_from_r²SCAN's_orbitals": {"the start in PBEsol": 234, "r²SCAN": 389, "LAK": 364, "HSE06": 2672}, "run_times": ["r²SCAN ground state, with core levels and field gradients, in VASP, 2 runs (168 to 169 atoms): 760 to 1,169 s each on 16 vCPUs (AMD EPYC).", "single points with a core hole in r²SCAN, then LAK, then HSE06, in VASP, 2 runs (169 atoms): 3,394 to 3,927 s each on 16 vCPUs (AMD EPYC, Intel Xeon).", "LAK ground state, with core levels and field gradients, in VASP (169 atoms): 1,204 s on 16 vCPUs (AMD EPYC).", "HSE06 ground state, with core levels and field gradients, in VASP (169 atoms): 3,866 s on 16 vCPUs (AMD EPYC)."]}